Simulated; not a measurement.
{"formula": "Zn3PI2Br", "space_group": "Pm", "property": "band gap", "method": {"name": "HSE06, without phonons or spin–orbit coupling, but for the values that name the coupling", "program": "dft", "known_error": "In our tests on 150 semiconductors to which it gave 1 to 4 eV, HSE06 missed the measured gap by 0.3 eV on average, and was up to about 1 eV too narrow in ionic ones."}, "notes": ["The change that spin–orbit coupling makes to the gap is from HSE06 made self-consistent with it.", "In our tests on 16 gaps under 4 eV, HSE06 with the coupling was 0.2 eV narrower than measured on average, and it can be 1 eV narrower in an ionic crystal."], "structure": {"cell": {"a": 6.813, "b": 4.067, "c": 7.034, "beta": 90.21}, "sites": [["Zn", "1a", 0, 0, 0], ["Zn", "1a", 0.458, 0, 0.7277], ["Zn", "1b", 0.0316, 0.5, 0.5773], ["P", "1a", 0.1242, 0, 0.6985], ["I", "1a", 0.6214, 0, 0.0617], ["I", "1b", 0.6259, 0.5, 0.5343], ["Br", "1b", 0.1134, 0.5, 0.2024]], "relaxed_in": "r²SCAN+rVV10", "starting_structure": "a calculated one, made by putting other elements into a structure from the Materials Project or the Crystallography Open Database and relaxing it with the learned potential PET-OMat"}, "values": {"band_gap_eV": 2.75, "gap_type": "direct", "valence_top_at": "Γ", "conduction_bottom_at": "Γ", "least_direct_gap_eV": 2.75, "band_gap_with_spin_orbit_eV": 2.66, "least_direct_gap_with_spin_orbit_eV": 2.66}, "ground_state": {"method": "r²SCAN+rVV10", "program": "dft", "energy_above_hull_meV_per_atom": 10, "band_gap_eV": 2.18, "band_gap_with_spin_orbit_eV": 2.1, "magnetic_order": "none"}, "run_times": {"this_property": ["HSE06 single point with band energies (7 atoms, 54 k-points, bands at 4 k-points): 16 s on 16 vCPUs (AMD EPYC).", "HSE06 single point (7 atoms, 24 k-points): 6 s on 16 vCPUs (Intel Xeon).", "HSE06+SOC single point (7 atoms, 24 k-points): 85 s on 16 vCPUs (Intel Xeon).", "Together these used 29 vCPU-minutes."]}}